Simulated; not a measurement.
{"material": "amorphous In₉₁Si₉ oxide", "nominal_atomic_percent": {"In": 35.76, "O": 60.71, "Si": 3.54}, "how_its_cells_were_made": "The learned potential PET-MAD-S 1.6 cooled 6 melts of about 100 atoms (starting temperature 3300 to 3500 K) at 73 to 220 K/ps, with its pressure corrected to DFT's, to 45% of their starting temperature, and then to 300 K in a few ps. VASP, in r²SCAN+rVV10 without spin, then relaxed each glass's atoms and volume at 0 K. Springs kept the hot anions from pairing. So fast a quench leaves more disorder than a real glass has, and the composition may really crystallise or unmix.", "cell": "Number 6 of 6. One cell's values scatter about the glass's.", "atoms_in_the_cell": {"In": 36, "O": 60, "Si": 3}, "structure": {"method": "A learned potential's quench, last relaxed in r²SCAN+rVV10 by our DFT code.", "cubic_cell_side_angstrom": 11.029, "positions_angstrom": {"In": [[2.06, 6.91, 3.96], [1.25, 4.06, 6.44], [5.0, 6.22, 10.59], [3.0, 9.74, 5.4], [10.36, 2.62, 10.55], [5.3, 6.95, 3.7], [8.13, 7.99, 9.49], [7.98, 7.26, 6.56], [9.41, 3.29, 2.44], [7.63, 6.28, 1.44], [3.26, 9.65, 8.56], [5.41, 9.04, 0.68], [0.01, 9.61, 9.35], [1.91, 4.44, 1.53], [7.52, 9.46, 3.37], [7.87, 0.44, 0.26], [2.58, 4.55, 9.34], [0.53, 7.25, 7.07], [4.98, 1.98, 7.37], [7.42, 1.2, 5.15], [5.52, 5.33, 7.46], [7.51, 3.43, 9.8], [1.45, 1.4, 3.78], [8.27, 0.03, 8.16], [10.49, 9.54, 4.74], [5.37, 3.69, 1.35], [6.98, 4.32, 4.57], [4.78, 0.51, 2.87], [2.09, 1.54, 8.22], [2.04, 1.1, 0.3], [6.02, 9.62, 6.31], [9.82, 6.28, 4.35], [10.58, 5.89, 10.06], [4.0, 3.71, 4.45], [10.48, 8.29, 1.6], [2.35, 7.68, 0.48]], "O": [[0.35, 0.41, 5.38], [5.94, 10.77, 4.47], [6.64, 4.88, 0.12], [3.28, 0.31, 6.98], [8.99, 10.53, 1.8], [1.49, 8.66, 8.17], [0.33, 10.17, 2.74], [4.17, 1.33, 9.28], [3.71, 8.15, 4.06], [4.02, 0.42, 0.71], [1.29, 8.53, 5.25], [9.45, 4.25, 9.59], [7.93, 2.68, 3.8], [4.07, 5.93, 8.8], [8.53, 1.57, 9.5], [8.55, 2.44, 0.78], [8.37, 5.42, 5.61], [7.13, 6.4, 8.22], [6.34, 10.56, 1.81], [6.65, 7.91, 2.34], [3.02, 5.15, 3.22], [3.73, 4.42, 0.25], [6.69, 8.02, 5.06], [3.8, 8.76, 10.32], [10.93, 4.01, 1.12], [8.9, 5.26, 2.82], [9.88, 7.79, 5.93], [10.47, 1.55, 3.01], [9.26, 7.03, 0.33], [6.09, 3.53, 8.3], [10.38, 10.85, 7.7], [4.86, 2.56, 2.93], [0.68, 5.75, 5.22], [2.12, 2.98, 4.93], [7.6, 9.09, 7.65], [6.0, 2.11, 0.05], [5.12, 5.4, 5.39], [6.1, 10.71, 10.18], [5.65, 2.74, 5.52], [4.24, 8.82, 6.89], [6.57, 7.61, 10.75], [9.02, 1.6, 6.47], [9.44, 8.13, 3.34], [1.07, 7.01, 2.17], [8.6, 10.43, 4.83], [10.09, 7.49, 8.76], [1.45, 2.73, 9.96], [1.77, 10.98, 9.55], [3.09, 3.36, 7.58], [4.23, 7.22, 1.31], [2.13, 2.31, 1.97], [8.94, 9.92, 9.98], [10.96, 0.73, 0.53], [1.54, 5.84, 10.73], [0.38, 2.28, 7.24], [3.02, 0.06, 3.83], [6.1, 5.18, 2.81], [6.5, 0.53, 7.08], [0.7, 8.87, 0.12], [0.98, 5.37, 8.02]], "Si": [[10.52, 1.05, 6.62], [10.42, 0.25, 2.01], [5.06, 0.89, 10.54]]}}, "density": {"method": "The volume that VASP's r²SCAN+rVV10 gave after the learned potential's quench.", "known_error": "It was 4% from the measured density (root mean square) in 45 oxide glasses and dense films.", "g_per_cm3": 6.41}, "thermal_conductivity": {"method": "Calculated by the harmonic theory of Allen and Feldman, in r²SCAN+rVV10 without spin, by our plane-wave PAW DFT code. That relaxed the cell's atoms again at its volume, to 0.003 eV/Å, and found its force constants by perturbation theory, at 500 eV and Γ. They were interpolated to 4×4×4 wavevectors, with the long-ranged forces of the Born charges. A mode's diffusivity sums its couplings to the others by the heat flux, and we gave that sum's delta function a Gaussian's standard deviation of 1 meV, which is four spacings of the lower half of the modes. The modes have Bose–Einstein statistics, and the structure is frozen at every temperature. Anharmonicity, the long free paths of sound waves, any electrons' heat and a film's interfaces are left out.", "known_error": "It usually reads low, and it failed its check on films. For about 55 bulk oxide glasses at room temperature, it gave a median 0.8 of the measured value, and 0.65 to 1.1 for eight in ten. About a quarter of those were measured as diffusivities, which we multiplied by our own heat capacities. For 19 oxide and nitride films the median was 0.8 too, but that range was 0.5 to 1.6, and it predicted the changes between one laboratory's films no better than assuming none. In–Zn and In–Ga–Zn oxides read 0.45 to 0.75, and no oxide of Hf or Zr could be checked. Other temperatures are nearly unchecked, and the cold values can be much lower still, as Si₃N₄'s was at 100 K.", "at_300_k_w_per_m_k": 0.724, "along_x_y_and_z_at_300_k_w_per_m_k": [0.743, 0.69, 0.74], "by_temperature_w_per_m_k": {"100 K": 0.429, "150 K": 0.55, "200 K": 0.631, "250 K": 0.687, "300 K": 0.724, "400 K": 0.77, "500 K": 0.794, "600 K": 0.809}}, "dielectric_response": {"method": "Perturbation theory in r²SCAN+rVV10 by our DFT code, on a shifted 2×2×2 mesh, with the ions' part from the harmonic modes at Γ. One soft mode can dominate that part in a cell.", "known_error": "These weren't themselves checked against measurements. In 356 oxide cells both constants were a median 2% above those of a method in VASP, whose static constant erred by about 25% against measured oxides. That one was 1.6 to 1.8 times too high for five of nine films with much La or Zr, and only 0.4 to 0.6 of the four highest measured constants, those of Nb₂O₅, SrTa₂O₆, LaLuO₃ and a bismuth borate.", "electronic_dielectric_constant": 4.22, "static_dielectric_constant": 14.1, "mean_born_charges_e": {"In": 3.23, "O": -2.09, "Si": 3.14}}, "notes_on_the_results": {"remarks": ["1 of the 6 melts showed Bragg peaks at first, and ended amorphous only when cooled again, faster."]}, "run_times": ["r²SCAN+rVV10 relaxation, perturbation theory with a field and Allen–Feldman sums in our DFT code (99 atoms): 771 s on 16 vCPUs (AMD EPYC)."]}